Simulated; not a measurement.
{"formula": "Cs2CdZnF6", "space_group": "Fm-3m", "property": "Bader charges", "method": {"name": "r²SCAN, with Bader's analysis of the density", "program": "our DFT code", "known_error": "In our tests on over 100 crystals, our DFT code's and VASP's mean charges of an element differed by 0.01 e in the median, and by about 0.3 e at most, in perchlorates, where our DFT code's match a calculation with all the electrons."}, "notes": ["A Bader charge is not an oxidation state: in a salt it's usually smaller, and in an alloy it also counts how the atoms share the space.", "Our own script averages the atoms' charges, and gives any maximum of the density on a bond between two like atoms of a non-metal or metalloid to those atoms.", "The remaining notes are on the crystal's structure and ground state.", "The gap of a halide in r²SCAN is typically 25 to 35% too narrow, by our tests."], "structure": {"cell": {"a": 8.674}, "sites": [["Cs", "8c", 0.25, 0.25, 0.25], ["Cd", "4a", 0, 0, 0], ["Zn", "4b", 0.5, 0.5, 0.5], ["F", "24e", 0.2613, 0, 0]], "relaxed_in": "r²SCAN", "starting_structure": "a calculated one from the Alexandria database"}, "values": {"mean_charges_e": {"Cs": 0.91, "Cd": 1.49, "Zn": 1.52, "F": -0.81}, "mean_basin_volumes_Å3": {"Cs": 29.2, "Cd": 14.1, "Zn": 8.8, "F": 13.6}}, "ground_state": {"method": "r²SCAN", "program": "our DFT code", "energy_above_hull_meV_per_atom": 7, "magnetic_order": "none"}, "run_times": {"this_property": ["Our DFT code, r²SCAN single point with Bader charges (10 atoms, 6×6×6 k-mesh): 9 s on 4 vCPUs (Intel Xeon)."]}}